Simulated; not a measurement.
{"material": "NbSi₂ on H-terminated diamond(111)", "family": "contacts to diamond", "design": {"semiconductor": "diamond", "face": "(111)", "contact": "NbSi2", "termination": "H"}, "name": "NbSi₂ on H-terminated diamond(111)", "semiconductor": "diamond", "semiconductor_face": "(111)", "contact": "NbSi2", "contact_structure": "CrSi₂ type", "contact_space_group": "P6_222", "spin": "none, so any magnetic order is left out", "terminating_element": "H", "segregated_element": null, "method": "Periodic cells of alternating semiconductor and contact, each with two interfaces and its own orientation of the contact, which takes the strain. The learned potential PET-MAD chose each cell's endings and arrangement. Our DFT code then relaxed all but the semiconductor's middle in r²SCAN (PAW, 480 eV). A barrier joins r²SCAN's Fermi level to the bulk's HSE06 band edges through the electrostatic potential in that middle, with spin–orbit coupling in the valence edge. It and the interface energy are means of the cell's two interfaces. The interface energy is against the bulk semiconductor and the strained contact, whose strain energy is the learned potential's, at the chemical potentials given, which are in the middle of any range that is left free, and against the pure element for any added atoms. That with no reservoir has each cell at the potentials that favour it least, of those that the two crystals allow. A relaxation has settled once its forces are under 0.12 eV/Å and the next step promises under 0.03 eV, or once they are under 0.35 eV/Å and two steps have gained under 0.03 eV.", "check_against_measurements": {"summary": "This method failed its comparison with measurements on such contacts. Against published hole barriers of 38 contacts on bare or terminated diamond, it was 0.62 eV off (root mean square), and 0.31 eV too high on average. The difference between two contacts or terminations was 0.66 eV off, which ties with the 0.67 eV of predicting none. Compounds and interface energies are unchecked. That comparison came before terminated faces were made to keep their order, and a rerun of most of those cases was no better. The calculated gap is 5.30 eV, against a measured 5.47 (as quoted by Baumann and Nemanich, Journal of Applied Physics 83, 2072, 1998). So these values are this method's, and aren't known to be a real contact's.", "properties": {}}, "notes": ["with one cell, the barrier is that of the arrangement found, and another search could give a different one", "every interface is clean and at 0 K; the search lets the outer 3 to 4 Å of each crystal mix, which for a reactive metal can take up most or all of the contact, as that may be only 11 Å thick", "the search is short and can miss the lowest arrangement, and the barriers have no image lowering or band bending", "the k-mesh is shifted to leave out the zone's centre, so states at a band's very edge aren't sampled; a negative barrier means that the Fermi level lies in the band, and its size is rough", "VASP supplied the band edges' small steps from the k-mesh to the true extrema, and the spin–orbit shift", "each face has one terminating atom for each of its outer atoms, and the search favoured arrangements that keep that layer on it under the contact"], "electron_barrier_eV": 4.67, "hole_barrier_eV": 0.62, "hse06_band_gap_eV": 5.3, "interface_energy_J_per_m2": 1.32, "interface_energy_with_no_reservoir_J_per_m2": 1.32, "values_are": "means over the cells", "cells_without_a_result": 0, "barrier_standard_error_eV": 0.14, "barrier_standard_error_is": "from the 0.14 eV by which such a contact's cells usually scatter", "chemical_potentials_against_the_elements_eV": {"C": 0.0, "Nb": -0.8, "Si": -0.4}, "cells": [{"contact_face": "(0001)", "contact_strains_percent": [5.0, 5.0], "area_angstrom2": 22.0, "formula": "C80H8Nb8Si16", "electron_barrier_eV": 4.67, "hole_barrier_eV": 0.62, "interface_energy_J_per_m2": 1.32, "k_mesh": [6, 6, 1], "largest_force_eV_per_angstrom": 0.164, "relaxation_settled": true, "thickest_mixed_layer_angstrom": 0.0, "contact_atoms": 24, "contact_atoms_over_3.6_angstrom_from_the_semiconductors": 24, "structure_from_the_learned_potential": {"lattice_angstrom": [[5.035, 0.0, 0.0], [-2.518, 4.361, 0.0], [-1.495, 0.498, 41.661]], "species": ["Si", "Si", "Nb", "Nb", "Si", "Si", "H", "H", "H", "H", "C", "C", "C", "C", "C", "C", "C", "C", "C", "C", "C", "C", "C", "C", "C", "C", "C", "C", "C", "C", "C", "C", "C", "C", "C", "C", "C", "C", "C", "C", "C", "C", "C", "C", "C", "C", "C", "C", "C", "C", "C", "C", "C", "C", "C", "C", "C", "C", "C", "C", "C", "C", "C", "C", "C", "C", "C", "C", "C", "C", "C", "C", "C", "C", "C", "C", "C", "C", "C", "C", "C", "C", "C", "C", "C", "C", "C", "C", "C", "C", "H", "H", "H", "H", "Si", "Si", "Nb", "Nb", "Si", "Si", "Si", "Nb", "Si", "Si", "Nb", "Si", "Nb", "Si", "Si", "Si", "Nb", "Si"], "cartesian_positions_angstrom": [[-0.952, 3.844, -16.521], [3.96, 0.876, -16.519], [1.502, 2.356, -16.462], [0.24, 0.172, -14.474], [0.076, 3.155, -14.374], [2.941, 1.584, -14.368], [5.049, 0.006, -11.617], [1.259, 2.186, -11.606], [0.009, 4.362, -11.6], [-1.248, 2.181, -11.602], [5.04, 0.002, -10.504], [1.262, 2.183, -10.503], [0.003, 4.362, -10.5], [-1.254, 2.182, -10.502], [1.263, 0.729, -10.019], [2.522, 2.908, -10.019], [3.78, 0.728, -10.02], [0.003, 2.908, -10.016], [1.263, 0.728, -8.474], [2.522, 2.91, -8.475], [3.783, 0.727, -8.475], [0.006, 2.908, -8.473], [1.264, 3.635, -7.961], [-1.254, 3.635, -7.96], [2.524, 1.455, -7.962], [0.005, 1.454, -7.96], [1.259, 3.636, -6.42], [-1.259, 3.635, -6.419], [0.0, 1.455, -6.419], [2.519, 1.456, -6.419], [1.259, 2.182, -5.907], [0.0, 0.002, -5.904], [0.001, 4.362, -5.905], [-1.257, 2.182, -5.904], [1.262, 2.181, -4.366], [2.521, 0.0, -4.364], [0.004, 0.0, -4.363], [3.78, 2.182, -4.364], [1.263, 0.729, -3.852], [0.005, 2.907, -3.853], [3.779, 0.728, -3.85], [2.52, 2.906, -3.851], [1.259, 0.727, -2.313], [0.0, 2.907, -2.313], [3.777, 0.727, -2.313], [2.518, 2.907, -2.313], [2.518, 1.454, -1.799], [1.259, 3.634, -1.799], [0.0, 1.454, -1.799], [-1.259, 3.634, -1.799], [2.518, 1.454, -0.257], [1.259, 3.634, -0.257], [0.0, 1.454, -0.257], [-1.259, 3.634, -0.257], [-1.259, 2.18, 0.257], [-2.518, 4.361, 0.257], [1.259, 2.18, 0.257], [0.0, 4.361, 0.257], [-1.259, 2.18, 1.799], [-2.518, 4.361, 1.799], [1.259, 2.18, 1.799], [0.0, 4.361, 1.799], [0.0, 2.907, 2.313], [1.259, 0.727, 2.313], [2.518, 2.907, 2.313], [3.777, 0.727, 2.313], [-0.001, 2.907, 3.854], [1.257, 0.729, 3.856], [2.518, 2.909, 3.85], [3.777, 0.731, 3.85], [1.26, 3.638, 4.367], [-0.002, 1.453, 4.367], [-1.26, 3.636, 4.366], [2.518, 1.454, 4.366], [-0.001, 1.456, 5.907], [2.52, 1.457, 5.911], [-1.257, 3.636, 5.906], [1.259, 3.638, 5.907], [3.777, 2.183, 6.421], [5.036, 0.002, 6.424], [1.26, 2.184, 6.417], [0.002, 4.364, 6.42], [3.775, 2.183, 7.966], [2.518, 4.366, 7.964], [1.26, 2.184, 7.964], [2.518, 0.005, 7.965], [2.518, 2.91, 8.449], [0.0, 2.911, 8.449], [1.262, 0.732, 8.448], [3.775, 0.731, 8.448], [2.516, 2.9, 9.548], [1.269, 0.74, 9.547], [3.784, 0.738, 9.549], [0.012, 2.923, 9.566], [0.14, -0.149, 12.302], [2.395, 1.544, 12.296], [0.002, 2.862, 12.395], [3.779, 0.686, 14.389], [1.268, 2.073, 14.442], [-1.257, 3.658, 14.445], [2.469, 0.004, 16.567], [2.519, 2.863, 16.576], [0.054, 1.364, 16.57], [2.461, 1.372, 18.72], [0.005, 2.862, 18.718], [0.071, -0.006, 18.722], [3.779, 0.68, 20.867], [1.262, 2.058, 20.864], [-1.251, 3.661, 20.866], [2.457, -0.031, 23.014], [2.521, 2.856, 23.008], [0.07, 1.385, 23.015]]}, "structure_relaxed_in_r2scan": {"lattice_angstrom": [[5.035, 0.0, 0.0], [-2.518, 4.361, 0.0], [-1.437, 0.521, 42.01]], "species": ["Si", "Si", "Nb", "Nb", "Si", "Si", "H", "H", "H", "H", "C", "C", "C", "C", "C", "C", "C", "C", "C", "C", "C", "C", "C", "C", "C", "C", "C", "C", "C", "C", "C", "C", "C", "C", "C", "C", "C", "C", "C", "C", "C", "C", "C", "C", "C", "C", "C", "C", "C", "C", "C", "C", "C", "C", "C", "C", "C", "C", "C", "C", "C", "C", "C", "C", "C", "C", "C", "C", "C", "C", "C", "C", "C", "C", "C", "C", "C", "C", "C", "C", "C", "C", "C", "C", "C", "C", "C", "C", "C", "C", "H", "H", "H", "H", "Si", "Si", "Nb", "Nb", "Si", "Si", "Si", "Nb", "Si", "Si", "Nb", "Si", "Nb", "Si", "Si", "Si", "Nb", "Si"], "cartesian_positions_angstrom": [[-0.985, 3.868, -16.712], [3.858, 0.805, -16.682], [1.512, 2.354, -16.647], [0.105, -0.006, -14.635], [0.096, 3.21, -14.595], [3.138, 1.722, -14.458], [5.036, -0.006, -11.625], [1.26, 2.179, -11.613], [0.004, 4.361, -11.616], [-1.258, 2.179, -11.61], [5.037, -0.001, -10.514], [1.26, 2.18, -10.51], [0.001, 4.359, -10.513], [-1.257, 2.18, -10.508], [1.26, 0.725, -10.029], [2.519, 2.908, -10.026], [3.778, 0.725, -10.028], [0.002, 2.907, -10.023], [1.261, 0.727, -8.479], [2.519, 2.906, -8.476], [3.777, 0.728, -8.478], [0.001, 2.907, -8.476], [1.26, 3.635, -7.967], [-1.258, 3.635, -7.967], [2.518, 1.453, -7.963], [0.001, 1.452, -7.965], [1.26, 3.634, -6.424], [-1.257, 3.634, -6.424], [0.001, 1.456, -6.422], [2.519, 1.455, -6.42], [1.26, 2.182, -5.908], [0.001, 0.001, -5.912], [0.001, 4.362, -5.91], [-1.258, 2.182, -5.908], [1.259, 2.181, -4.367], [2.518, 0.0, -4.368], [-0.0, 0.001, -4.369], [3.776, 2.181, -4.366], [1.26, 0.727, -3.855], [0.0, 2.909, -3.855], [3.776, 0.727, -3.855], [2.518, 2.909, -3.855], [1.259, 0.727, -2.313], [0.0, 2.907, -2.313], [3.777, 0.727, -2.313], [2.518, 2.907, -2.313], [2.518, 1.454, -1.799], [1.259, 3.634, -1.799], [0.0, 1.454, -1.799], [-1.259, 3.634, -1.799], [2.518, 1.454, -0.257], [1.259, 3.634, -0.257], [0.0, 1.454, -0.257], [-1.259, 3.634, -0.257], [-1.259, 2.18, 0.257], [-2.518, 4.361, 0.257], [1.259, 2.18, 0.257], [0.0, 4.361, 0.257], [-1.259, 2.18, 1.799], [-2.518, 4.361, 1.799], [1.259, 2.18, 1.799], [0.0, 4.361, 1.799], [0.0, 2.907, 2.313], [1.259, 0.727, 2.313], [2.518, 2.907, 2.313], [3.777, 0.727, 2.313], [-0.001, 2.908, 3.854], [1.258, 0.728, 3.856], [2.518, 2.909, 3.856], [3.777, 0.729, 3.856], [1.257, 3.635, 4.366], [-0.0, 1.457, 4.37], [-1.257, 3.636, 4.368], [2.518, 1.455, 4.366], [-0.0, 1.455, 5.912], [2.518, 1.455, 5.909], [-1.258, 3.636, 5.91], [1.259, 3.635, 5.907], [3.777, 2.182, 6.422], [5.035, 0.001, 6.422], [1.258, 2.183, 6.422], [0.001, 4.361, 6.422], [3.776, 2.183, 7.972], [2.517, 4.364, 7.968], [1.257, 2.182, 7.972], [2.516, 0.002, 7.972], [2.517, 2.912, 8.452], [-0.0, 2.91, 8.454], [1.258, 0.729, 8.458], [3.776, 0.729, 8.454], [2.52, 2.91, 9.554], [1.263, 0.732, 9.56], [3.781, 0.732, 9.558], [-0.001, 2.909, 9.568], [0.19, -0.048, 12.472], [2.412, 1.841, 12.338], [-0.086, 2.71, 12.506], [3.769, 0.741, 14.52], [1.254, 2.001, 14.555], [-1.222, 3.696, 14.585], [2.489, -0.025, 16.712], [2.53, 2.84, 16.704], [0.057, 1.357, 16.705], [2.434, 1.354, 18.859], [0.002, 2.845, 18.873], [0.092, -0.019, 18.855], [3.78, 0.663, 21.009], [1.272, 2.024, 21.023], [-1.263, 3.67, 21.027], [2.464, -0.033, 23.177], [2.511, 2.85, 23.178], [0.051, 1.382, 23.17]]}}], "run_times": ["structure search with the learned potential PET-MAD (112 atoms): 857 s on 16 vCPUs (AMD EPYC).", "r²SCAN relaxation in our DFT code (112 atoms): 279 s on 16 vCPUs (AMD EPYC).", "r²SCAN single point in our DFT code (112 atoms): 145 s on 16 vCPUs (AMD EPYC)."]}